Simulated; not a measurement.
{"formula": "SrMg3SiN4", "space_group": "I4_1/a", "property": "point defect", "of": {"defect": "interstitial H"}, "method": {"name": "r²SCAN supercell at one k-point, searched from several starting structures in PBEsol, corrected for its size, and set against HSE06's band edges", "program": "VASP 6.6.1, with our DFT code for the band edges and the permittivity, and pydefect 0.10.1 for the correction", "known_error": "Hydrogen's levels were 0.07 eV from measured ones on average in eight semiconductors, though in wide gaps it came out deep where a shallow state is also seen; formation energies were 0.5 eV off for Schottky and Frenkel pairs, nearly all in halides, and a like calculation of neutral oxygen vacancies was 0.8 eV off."}, "notes": ["Charges from +1 to −3 were calculated, in a supercell of 72 atoms whose images lie 10.6 Å apart. There, at one mean-value k-point, away from Γ, VASP relaxed 17 defect structures with PBEsol, and then, with r²SCAN, the best at each charge that the defect held. A relaxation stops, often at its first step in the second functional, once it is predicted to gain under 4 meV more in the first or 8 meV in the second, and that gain is counted. One that runs out of steps may have up to 50 meV left. The size correction (after Kumagai and Oba) uses a static permittivity of 16.7 to 17.1 by axis.", "Only its likeliest places were calculated, so a lower one may have been missed. Only the nearest neighbours are listed, so longer bonds may be left out. HSE06 often makes so wide a gap too narrow, by a few tenths of an eV or, in the widest, by over 2 eV, so levels may lie further from one edge or both than is given, and one just inside the true gap may be missed. The edges' error also passes into the formation energies of charged states, and of those with a shallow or localised carrier.", "The remaining notes are on the crystal's structure and ground state.", "The gap in r²SCAN is typically 20 to 30% too narrow, by our tests."], "structure": {"origin_choice": 2, "cell": {"a": 11.519, "c": 13.543}, "sites": [["Sr", "16f", 0.2393, 0.0113, 0.3248], ["Mg", "16f", 0.0032, 0.3898, 0.8204], ["Mg", "16f", 0.0213, 0.4104, 0.5604], ["Mg", "16f", 0.0264, 0.4044, 0.0621], ["Si", "16f", 0.0358, 0.427, 0.3064], ["N", "16f", 0.0436, 0.096, 0.4171], ["N", "16f", 0.0531, 0.0767, 0.2001], ["N", "16f", 0.0804, 0.0749, 0.6856], ["N", "16f", 0.0934, 0.086, 0.9485]], "relaxed_in": "r²SCAN", "starting_structure": "a measured one from the Crystallography Open Database"}, "values": {"host_band_gap_eV": 3.76, "stable_charges": [1, -1], "transition_levels": [{"charges": "+1/-1", "above_valence_band_eV": 2.77, "below_conduction_band_eV": 0.99}], "formation_energy_with_fermi_level_at_valence_band_top_eV": {"+1": -0.9, "-1": 4.64, "-2": 8.44, "-3": 12.66}, "formation_energy_with_fermi_level_in_mid_gap_eV": 0.98, "growth_for_these_energies": {"favours_the_defect": "most", "chemical_potentials_from_elements_at_0_K_eV": {"H": -0.71}, "in_equilibrium_with": ["H₂ gas at 1000 K and 1 bar"]}}, "ground_state": {"method": "r²SCAN", "program": "our DFT code", "energy_above_hull_meV_per_atom": 0, "magnetic_order": "none"}, "notes_on_the_results": {"notes": ["Aligned by the mean electrostatic potential, HSE06's valence-band top lies 0.59 eV below r²SCAN's, and its conduction-band bottom level with r²SCAN's, whose gap is 3.17 eV with the supercell's settings. Unless it is said below, a deep level stays put while those edges move, so its depth changes by that edge's shift.", "The level (+1/−1) takes more than one electron at once (negative U), and there the charge 0 lies 0.45 eV higher with its electron self-trapped (and its self-interaction taken out).", "At a charge of +1, it has 1 N at 1.04 Å. At a charge of −1, it has 3 Mg at 1.85 to 1.92 Å and 1 Sr at 2.20 Å.", "The following capture's numbers are only for information, and aren't settled, since one of its two states is never stable. At a charge of 0 the defect can capture a hole from the valence-band top, which frees 3.22 eV. The atoms then move, by 3.1 amu^½ Å in mass-weighted distance, and give 2.00 eV to phonons, so the emission peaks at 1.21 eV. Of that relaxation, 0.32 eV is the correction for the cell's size, mostly for the ions' polarisation beyond it. The motion and its forces are only those within the cell. By the forces that set off that motion, the phonons' mean energy is 140 meV, and so the Huang–Rhys factor is 14. That makes the band 1.25 eV wide at half its height in the cold, and 1.25 eV at 300 K. The two states' parabolas cross 0.18 eV up, which is the classical barrier to capture without light. Any error in HSE06's gap passes into these energies. This capture is at the level (+1/0), 3.22 eV above the valence-band top and 0.54 eV below the conduction-band bottom. That isn't among the levels above, since the state at a charge of 0 misses being stable by 0.45 eV where it comes nearest. In that state the electron traps itself. 41% of its orbital is on one N, with 14% on one H, 10% on one Sr and 8% on another N nearby. The first N's bond to H, of 1.04 Å, lengthens by 0.31 Å, its bond to Si, of 1.81 Å, shortens by 0.06 Å, its 2 bonds to Mg, of 2.07 to 2.11 Å, shorten by 0.06 Å, and its 2 bonds to Sr, of 3.04 to 3.28 Å, lengthen by between 0.14 and 0.29 Å. The N moves 0.33 Å relative to those neighbours.", "With the Fermi level at the valence-band top, the formation energy is 2.31 eV at a charge of 0. By these runs that charge is never stable.", "H₂ is taken as no richer than at 1000 K and 1 bar, and all else is at 0 K. With the Fermi level less than 0.90 eV above the valence-band top its energy is below zero, so it would form until it had pushed the Fermi level back."]}, "run_times": {"this_property": ["Our DFT code, r²SCAN single point (72 atoms, 16 k-points): 28 s on 4 vCPUs (Intel Xeon 6975P-C).", "Our DFT code, HSE06 single point with band energies (72 atoms, 2×2×2 k-mesh, bands at 2 k-points): 3.5 min on 32 vCPUs (AMD EPYC).", "Our DFT code, r²SCAN single point with band energies (72 atoms, 3×3×3 k-mesh, bands at 4 k-points): 13 s on 16 vCPUs (AMD EPYC).", "Our DFT code, r²SCAN DFPT Γ-point phonons, permittivity and Born charges with their ground state (72 atoms, 16 k-points, further k-points of its own for the field's response): 5.7 min on 16 vCPUs (AMD EPYC).", "pydefect, finite-size charge corrections, 24 runs: 2 to 4 s each on 4 vCPUs (AMD EPYC), summing to 58 s.", "Its runs, timed or not, include those on the perfect crystal, and any on an element, but not those behind its hull of competing phases."]}}